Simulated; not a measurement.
{"property": "core-level binding energies and their shifts (XPS)", "surface": "Ru(0001), with a full layer of H in fcc hollows", "species": "IMe (1,3-dimethylimidazol-2-ylidene), after a reaction on the surface. It has become C5H9N2 (with H from the slab, with no bond to the surface). Within the slab 3 Ru–H bonds opened.", "structure_from": "r²SCAN+rVV10 in our DFT code relaxed it, after a search with a learned potential. That search was for the whole adsorbate and met this product on the way, so other products may lie lower, and the barrier to it wasn't calculated. In that functional it lies at -1.74 eV from the clean slab and the free adsorbate.", "series": ["Core levels of the products of the adsorption of IMe on Ru(0001), changing how the surface is ended"], "slab": "The slab was cut from the bulk crystal, with 4 atomic layers. The lowest 2 are held at the bulk's places. Here its cell has 64 Ru, 24 H, 5 C and 2 N in all, on 1.01 nm², which makes 0.99 of the added species per nm².", "definition": "A binding energy is the energy that takes one electron out of that atom's core shell, with the other electrons relaxed and the nuclei held, as in the main line of an X-ray photoelectron spectrum (XPS). It counts from the Fermi level. For a shift from a gas, the clean face's work function is added. A shift is this line less the other, so that a positive one is a higher binding energy. Its initial-state part is the change in the depth of the shell's Kohn–Sham level without a hole, and its final-state part is the rest, which is negative where the hole is better screened. Satellites, multiplets and vibrations are left out.", "method": "Plane-wave PAW DFT in VASP 6.6.1, in r²SCAN, RPBE and PBEsol, all on that one structure, with a cutoff of 450 eV, real-space projectors, Gaussian smearing of 0.15 eV, a shifted 3×3 mesh, and the Coulomb kernel cut off across the vacuum. The PAW files are Ru, H, C and N_GW. Each energy is the difference of two self-consistent total energies, with and without the hole (ΔSCF). The hole is spherical and has no spin, and the rest of the core is frozen. The runs have no spin. The electron goes to the Fermi level. Our own classical correction, for a charge and its mirror image with the calculated dipole, takes out the repulsion of the hole's periodic images. Charges are Bader's, from critic2, and count the hole's own. They're only a rough guide to a shift, since a hole makes its atom's basin swell, and the border between two atoms of one element moves easily. So a species' gain of Bader electrons overstates what the hole draws from the slab, most of all where its atom is bonded to the surface. A bond here is a distance within about 0.4 Å of the sum of two covalent radii.", "scale": "The calculation gives only differences, so each functional is made to match one measured line of each element, which no shift depends on: N 1s at 405.52 eV in NH3 gas (as given by Jana and Herbert, 2023); C 1s at 290.84 eV in CH4 gas (as given by Wang and Chong, 2025); Ru 3d5/2 at 280 eV from the Fermi level in ruthenium (as given by the X-Ray Data Booklet).", "known_errors": "Our lab check was on faces of metals, clean and with atoms or small molecules. r²SCAN missed 19 measured shifts of the substrate's own top atoms by 0.07 eV on average, or 20% of their mean size (RPBE by 0.06 eV and PBEsol by 0.06 eV), and by 0.1 at most, and had the right sign in 15 of the 15 of 0.2 eV or more. It missed 34 binding energies by 0.20 eV on average, or 0.05% (RPBE by 0.26 eV and PBEsol by 0.27 eV), and by 0.7 at most. In a change of those from one species or surface to another it missed by 0.29 eV, or 23% of the changes' mean size. That met our own marks. It had no case like this one, with such a species on this sort of substrate, so these values' errors may be larger. On the molecules by which we chose the PAW files, r²SCAN's shifts differed on average from those of all-electron PySCF, whose whole core relaxes, by 0.04 eV for N (1%; 8 molecules; 0.02 eV in the final-state part alone), 0.05 eV for C (1%; 10 molecules; 0.03 eV in the final-state part alone) and 0.34 eV for Ru (5%; 3 molecules; 0.07 eV in the final-state part alone). In tests on Al, Cu or Ru, a line moved by 0.02 eV on average and 0.07 at most with the holes twice as far apart, at the same coverage (6 holes, in PBEsol); by 0.01 eV on average and 0.02 at most with a finer k-mesh (6 holes, in PBEsol); by 0.04 eV on average and 0.14 at most with a cutoff of 600 eV and exact projectors (6 holes, in r²SCAN). At the top of a tall species the holes' distance moved one by 0.11 eV. No thicker slab of a metal was tested. No shift of a surface species from a free molecule was checked against measurements, and such a one also has the error of the face's vacuum level. The lines are for this coverage, and include the field of the species in the other cells. In three PBEsol tests outside metals, a quarter of the coverage moved a line by 0.14 to 0.37 eV, or 14 to 27% of the species' change to the vacuum level. A line also depends on its structure: bonds 0.02 Å shorter moved one molecule's Hf 4f by 0.22 eV.", "substrate": {"about": "Its own lines are of a hole in a supercell of 96 atoms of the bulk crystal, at the slab's calculated lattice. The scales' crystals have lattices of their own, so even a pure metal's line can differ a little from the one that sets its scale.", "binding_energy_eV": {"Ru 3d5/2": {"r²SCAN": 279.99, "RPBE": 280.0, "PBEsol": 279.99}}, "clean_face's_work_function_eV": {"r²SCAN": 5.0, "RPBE": 4.84, "PBEsol": 5.03}, "work_function_with_the_species_in_r²SCAN_eV": 2.36}, "lines": [{"line": "N 1s", "atom": "N1", "which_is": "N in C5H9N2 (which has no bond to the surface), bonded to 3 C", "atoms_like_it_with_itself": 2, "bond_lengths_ang": {"C": [1.33, 1.38, 1.45]}, "height_over_the_clean_face's_outermost_heavy_atom_ang": 3.6, "doubt": "The hole draws much of an electron from the slab, although its species has no bond to the surface. That state may be weak in a spectrum, whose main line would then lie higher.", "binding_energy_eV": {"r²SCAN": 401.9, "RPBE": 401.74, "PBEsol": 401.87}, "shifts": [{"from": "free IMe's N bonded to 3 C", "eV": {"r²SCAN": 1.09, "RPBE": 0.86, "PBEsol": 0.94}, "initial-state_part_in_r²SCAN_eV": 3.84, "final-state_part_in_r²SCAN_eV": -2.75}], "in_r²SCAN": {"bader_charge_without_and_with_the_hole_e": [-1.33, -1.22], "species'_gain_of_bader_electrons_with_the_hole": 0.89, "correction_for_the_hole's_images_already_included_eV": 0.0}}, {"line": "C 1s", "atom": "C2", "which_is": "C in C5H9N2 (which has no bond to the surface), bonded to 3 H and N", "atoms_like_it_with_itself": 2, "bond_lengths_ang": {"H": [1.09, 1.09, 1.1], "N": [1.45]}, "height_over_the_clean_face's_outermost_heavy_atom_ang": 3.5, "doubt": "With a hole in every cell the work function is under 2 eV, so the species probably draws too many electrons. In one such test, putting the holes twice as far apart cut those by 30%, and the line by 0.11 eV. The hole draws much of an electron from the slab, although its species has no bond to the surface. That state may be weak in a spectrum, whose main line would then lie higher.", "binding_energy_eV": {"r²SCAN": 287.44, "RPBE": 287.28, "PBEsol": 287.22}, "shifts": [{"from": "free IMe's C bonded to 3 H and N", "eV": {"r²SCAN": 0.69, "RPBE": 0.45, "PBEsol": 0.51}, "initial-state_part_in_r²SCAN_eV": 2.69, "final-state_part_in_r²SCAN_eV": -2.0}], "in_r²SCAN": {"bader_charge_without_and_with_the_hole_e": [0.29, -0.77], "species'_gain_of_bader_electrons_with_the_hole": 0.6, "range_of_the_like_atoms'_initial-state_shifts_from_this_one_eV": [0.0, 0.1], "correction_for_the_hole's_images_already_included_eV": -0.02}}, {"line": "C 1s", "atom": "C3", "which_is": "C in C5H9N2 (which has no bond to the surface), bonded to H and 2 N", "atoms_like_it_with_itself": 1, "bond_lengths_ang": {"H": [1.08], "N": [1.33, 1.33]}, "height_over_the_clean_face's_outermost_heavy_atom_ang": 3.6, "doubt": "The hole draws much of an electron from the slab, although its species has no bond to the surface. That state may be weak in a spectrum, whose main line would then lie higher.", "binding_energy_eV": {"r²SCAN": 286.98, "RPBE": 286.81, "PBEsol": 286.94}, "shifts": [{"from": "free IMe's C bonded to 2 N", "eV": {"r²SCAN": 1.94, "RPBE": 1.7, "PBEsol": 1.78}, "initial-state_part_in_r²SCAN_eV": 5.06, "final-state_part_in_r²SCAN_eV": -3.12}], "in_r²SCAN": {"bader_charge_without_and_with_the_hole_e": [1.06, -0.29], "species'_gain_of_bader_electrons_with_the_hole": 0.99, "correction_for_the_hole's_images_already_included_eV": 0.0}}, {"line": "C 1s", "atom": "C4", "which_is": "C in C5H9N2 (which has no bond to the surface), bonded to H, C and N", "atoms_like_it_with_itself": 2, "bond_lengths_ang": {"H": [1.08], "C": [1.36], "N": [1.38]}, "height_over_the_clean_face's_outermost_heavy_atom_ang": 3.7, "doubt": "With a hole in every cell the work function is under 2 eV, so the species probably draws too many electrons. In one such test, putting the holes twice as far apart cut those by 30%, and the line by 0.11 eV. The hole draws much of an electron from the slab, although its species has no bond to the surface. That state may be weak in a spectrum, whose main line would then lie higher.", "binding_energy_eV": {"r²SCAN": 286.51, "RPBE": 286.36, "PBEsol": 286.45}, "shifts": [{"from": "free IMe's C bonded to H, C and N", "eV": {"r²SCAN": 0.63, "RPBE": 0.42, "PBEsol": 0.51}, "initial-state_part_in_r²SCAN_eV": 3.18, "final-state_part_in_r²SCAN_eV": -2.55}], "in_r²SCAN": {"bader_charge_without_and_with_the_hole_e": [0.32, -0.82], "species'_gain_of_bader_electrons_with_the_hole": 0.85, "correction_for_the_hole's_images_already_included_eV": -0.01}}, {"line": "Ru 3d5/2", "atom": "Ru5", "which_is": "surface Ru bonded to 2 H and 9 Ru", "atoms_like_it_with_itself": 3, "bond_lengths_ang": {"H": [1.88, 1.88], "Ru": "2.59 to 2.72"}, "height_over_the_clean_face's_outermost_heavy_atom_ang": 0.0, "binding_energy_eV": {"r²SCAN": 279.72, "RPBE": 279.74, "PBEsol": 279.73}, "shifts": [{"from": "the substrate's own line", "eV": {"r²SCAN": -0.27, "RPBE": -0.26, "PBEsol": -0.26}, "initial-state_part_in_r²SCAN_eV": -0.21, "final-state_part_in_r²SCAN_eV": -0.06}], "in_r²SCAN": {"bader_charge_without_and_with_the_hole_e": [0.09, -0.22], "correction_for_the_hole's_images_already_included_eV": 0.0}}], "agreement_of_the_functionals": {"shifts_whose_sign_they_agree_on": 5, "shifts_whose_sign_they_disagree_on": 0, "their_mean_span": "0.19 eV, or 20% of the shifts' mean size"}, "clean_face's_top_atoms'_binding_energies_in_r²SCAN_eV": ["Ru bonded to 3 H and 9 Ru, 0.0 Å deep: 279.77", "Ru bonded to 12 Ru, 2.1 Å deep: 280.10"], "structure": {"about": "In Å, with z along the outward normal. The atoms with lines are numbered, and the rest of the species and the slab's nearest atoms follow.", "cell_ang": [[10.788, 0.0, 0.0], [-5.394, 9.343, 0.0], [0.0, 0.0, 22.0]], "atoms": ["N1 0.00 0.00 0.00", "C2 1.45 0.10 -0.12", "C3 -0.86 1.02 -0.04", "C4 -0.71 -1.17 0.05", "Ru5 1.91 -1.73 -3.64", "H -0.60 2.06 -0.15", "C -3.32 1.33 0.05", "N -2.10 0.53 0.03", "C -2.03 -0.84 0.07", "H -4.07 0.83 -0.57", "H -3.67 1.43 1.07", "H -3.12 2.30 -0.39", "H -2.92 -1.45 0.04", "H -0.23 -2.13 0.00", "H 1.91 -0.36 0.75", "H 1.77 -0.40 -1.04", "H 1.72 1.15 -0.20", "H 3.26 -2.51 -2.58", "H 0.58 -2.51 -2.58", "H 1.92 -9.55 -2.59", "H 3.27 -7.21 -2.58", "H 0.56 -7.21 -2.58", "Ru 3.26 -0.97 -5.73", "Ru 0.56 -0.98 -5.73", "Ru 1.91 -3.31 -5.72", "Ru 3.24 0.57 -3.64", "Ru 0.58 0.57 -3.66", "Ru 4.59 -1.74 -3.61", "Ru -0.77 -1.75 -3.62", "H 0.58 2.12 -2.58", "Ru 0.56 -4.09 -3.61", "Ru 3.26 -4.09 -3.61", "H -0.77 -0.20 -2.62", "H -2.13 -2.54 -2.59", "H 3.24 2.12 -2.58", "H 4.59 -0.20 -2.58", "H 1.91 -4.87 -2.57", "Ru 0.56 -8.76 -3.62", "Ru 1.91 -6.42 -3.62", "H 4.62 -4.87 -2.57", "H 5.96 -2.53 -2.58"]}, "run_times": ["the ground state of a slab in VASP, in PBEsol and then RPBE and then r²SCAN (95 atoms): 2,854 s on 16 vCPUs (AMD EPYC).", "a core hole of a slab in VASP, in PBEsol and then RPBE and then r²SCAN, 5 runs (95 atoms): 1,517 to 2,497 s each on 16 vCPUs (AMD EPYC)."]}